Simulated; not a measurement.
{"formula": "AuSn2S", "space_group": "R-3m", "property": "orbital make-up of the electronic states", "method": {"name": "r²SCAN, with Löwdin's projections of the states", "program": "our DFT code", "known_error": "In our tests on 61 crystals, our DFT code and VASP agreed within 0.05 eV on a centre and 1 point on a share nine times in ten, but another choice of orbitals often changes a share by 10 to 60% of itself, and typically moves a centre by 0.1 eV, or by 0.3 for an early metal's d and 0.7 for a metal's p."}, "notes": ["Our DFT code projects the states on free atoms' orbitals, made orthogonal by Löwdin's method, and our own script averages over energy, so counts and shares are approximate.", "A shell's centre is the mean energy of the middle 80% of its filled states, over all its element's atoms, and its marks are the means around their 10% and 90% points. Its count includes its share of the bonds, so a formally empty shell has one too.", "Energies are from the Fermi level, and states are counted down to −12 eV, or −17 for Sn 5s, Sn 5p and S 3p. A shell may have gaps between its marks, so its centre is a mean and needn't be a level. Weight in a distant band can pull a mark far out, and the centre too.", "Densities of states are of both spins, and are converged to about 5%, except beside narrow peaks and in dips. Those at the Fermi level are averaged over about 0.1 eV, so beside a steep edge they take in its tail.", "The rest of the states lies in shells that aren't named, such as most elements' outer s, or in no orbital, as between the atoms. Most metals' empty p shells aren't projected on, so their neighbours' counts and shares take in part of that weight.", "These states are calculated without spin–orbit coupling, which would split Au 5d and Sn 5p."], "values": {"filled_shells": {"Au 5d": {"electrons_per_atom": 9.6, "centre_eV": -5.1, "lower_mark_eV": -6.2, "upper_mark_eV": -3.9}, "Sn 5s": {"electrons_per_atom": 1.8, "centre_eV": -6.76, "lower_mark_eV": -9.6, "upper_mark_eV": -1.5}, "Sn 5p": {"electrons_per_atom": 2.1, "centre_eV": -4.05, "lower_mark_eV": null, "upper_mark_eV": -0.6}, "S 3p": {"electrons_per_atom": 4.5, "centre_eV": -3.97, "lower_mark_eV": -7.2, "upper_mark_eV": -1.8}}, "states_at_the_fermi_level_per_eV_per_atom": 0.39, "mean_states_per_eV_per_atom_in_ranges_from_the_fermi_level": {"−1.5 to 0 eV": 0.32, "−0.3 to 0 eV": 0.36, "0 to 0.3 eV": 0.39, "0 to 1.5 eV": 0.4}, "shares_at_the_fermi_level_percent": {"Sn 5p": 57, "S 3p": 16, "Sn 5s": 12, "Au 5d": 4, "the rest": 11}, "states_at_the_fermi_level_per_eV_per_atom_of_its_element": {"Au 5d": 0.056, "Sn 5s": 0.091, "Sn 5p": 0.45, "S 3p": 0.26}}, "structure": {"cell": {"a": 3.834, "c": 21.564}, "sites": [["Au", "3a", 0, 0, 0], ["Sn", "6c", 0, 0, 0.2509], ["S", "3b", 0, 0, 0.5]], "relaxed_in": "r²SCAN", "starting_structure": "a calculated one from the Alexandria database"}, "ground_state": {"method": "r²SCAN", "program": "our DFT code", "energy_above_hull_meV_per_atom": 102, "magnetic_order": "none"}, "notes_on_the_results": {"notes": ["Part of Sn 5p lies far down, among the s bands, which pull its lower mark down to −9.9 eV, so that isn't given as a value.", "Within 1.5 eV of the Fermi level the density of states, per eV and atom and averaged over about 0.1 eV, is highest (0.46) at the upper end of that range. Within 1.5 eV of the Fermi level it is lowest (0.29) at −1.45 eV."]}, "run_times": {"this_property": ["Our DFT code, r²SCAN single point with density of states (4 atoms, 11×11×11 k-mesh, 20×20×20 k-mesh for the density of states): 11 s on 16 vCPUs (AMD EPYC)."]}}